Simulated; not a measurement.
{"formula": "Ti2Co2Ir2ZnIn", "space_group": "P-4m2", "property": "magnetic moments under pressure", "method": {"name": "r²SCAN, from cells of slightly less and more volume with the shape and atoms relaxed, at 0 K", "program": "dft", "known_error": "In our tests of r²SCAN on three strongly magnetic metals, the net moment's fall with pressure was within 12% of the measured one in two of them, but three times too small in YFe₂, and in 29 crystals whose d ln m/d ln V was 1 or more, another meta-GGA found no magnetic order in half, and typically differed by a factor of two in the rest."}, "notes": ["The values leave out spin–orbit coupling.", "The remaining notes are on the crystal's structure and ground state.", "r²SCAN puts the magnetic metals Cr, Fe and Co too low in energy beside many of their compounds, so one that has been made can seem unstable, most of all where that element is among its competing phases.", "r²SCAN can give a metal moments that are too large, or that the real one lacks, and can choose the wrong order."], "structure": {"cell": {"a": 4.313, "c": 6.111}, "sites": [["Ti", "1a", 0, 0, 0], ["Ti", "1c", 0.5, 0.5, 0.5], ["Co", "2g", 0, 0.5, 0.2385], ["Ir", "2g", 0, 0.5, 0.7602], ["Zn", "1b", 0.5, 0.5, 0], ["In", "1d", 0, 0, 0.5]], "relaxed_in": "r²SCAN", "starting_structure": "a calculated one from the Open Quantum Materials Database"}, "values": {"log_moment_slope_with_log_volume": 1.57, "hydrostatic_bulk_modulus_GPa": 191}, "ground_state": {"method": "r²SCAN", "program": "dft", "energy_above_hull_meV_per_atom": 18, "magnetic_order": "antiferromagnetic"}, "notes_on_the_results": {"notes": ["With 2% less and more volume (steps of 0.02 in ln V), and the shape and atoms relaxed, in the same magnetic order, the pressure changes by +4.00 and −3.64 GPa, which is a bulk modulus of 191 GPa. Each 1% of volume changes a by 0.34% and c by 0.31%.", "The integral of the spin density's size, which is 0.48 μB per atom, changes by −3.19% when squeezed and by +3.11% when stretched, so d ln m/d ln V is 1.57."]}, "run_times": {"this_property": ["r²SCAN relaxation in a fixed cell, 7 runs (8 atoms, 768 k-points, spin-polarised): from 25 s to 52 s (both of those: 2 steps) on 16 vCPUs, summing to 4.6 min."]}}